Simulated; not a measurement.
{"material": "amorphous SiO₂/largely crystalline HfO₂ with an oxide layer of 75% Lu and 25% Sc", "family": "dipole layers between amorphous silica and largely crystalline hafnia", "design": {"dopant": "Sc", "codopant": "Lu", "share": 75}, "added_cations_1e14_per_cm2": {"Lu": 5.44, "Sc": 1.81}, "method": "Learned potentials made this structure. NEP89 quenched the two films, and PET-MAD relaxed them, and then, with every mass set to 25 u, melted the middle of the stack at 5000 K, held it at 3200 K for 4.5 ps, cooled it to 1400 K in 9 ps and then to 100 K, and relaxed it. r²SCAN at 500 eV (PAW, Γ point, dipole correction) then relaxed it for up to 12 steps, towards 0.12 eV/Å. Atoms tagged 0 stayed where the potentials put them, and those tagged 2 moved as one body. The undoped stacks' and crystalline oxides' values were calculated beforehand in the DFT code, with the same PAW files. A threshold shift is the vacuum step of a blank, which is the same stack with a layer of HfO₂, less this stack's.", "check_against_measurements": "This method missed its check: for six elements, differences between mean shifts were 0.32 V off, where 0.25 was allowed and predicting no change gives 0.44. That supports a large change's direction, and not its size. The other quantities are unchecked. No measured shift was compared for Lu. Measured with Sc alone, in other stacks: −0.05 V for a whole film of its oxide, with fixed charge taken out (Adachi et al., ECS Transactions 11(4), 157, 2007).", "limits": "There is no silicon channel, gate metal or fixed charge, and the layer was put at the interface by hand. The potentials have no explicit long-range electrostatics. PET-MAD's energies favour large dipoles more than r²SCAN's do, so it probably exaggerates differences between layers. The slab's free faces can set its gap. The melt's height is fixed by an assumed volume for each oxide, which the added thickness mostly repeats.", "note": "This is one small glass. Its step scatters from glass to glass by 0.6 to 1.2 V, depending on the layer, so only the mean of many is a prediction. A state's shares are as the DFT code divides it among the atoms, and another division would give other shares.", "zero_of_the_shifts": "The blank only adds HfO₂ to HfO₂, which should shift nothing, yet its vacuum step lies 0.26 ± 0.05 V from that of the stack with no layer, for an unknown cause. So the zero of these shifts is unsure by about that much, and those from the blank were mostly more negative than the measured ones. This layer's mean shift is negative from the blank and positive from the stack with no layer, so the calculation doesn't show which way it moves a threshold.", "threshold_shift_of_all_cells_V": {"mean": -0.256, "standard_error": 0.078, "cells": 124, "mean_from_the_stack_with_no_layer": 0.012}, "r2SCAN": {"vacuum_step_hafnia_less_silica_eV": -0.352, "slab_gap_eV": 3.795, "highest_filled_state_shares": {"Si": 0.0, "O": 0.95, "Hf": 0.05, "Lu": 0.0, "Sc": 0.0}, "lowest_empty_state_shares": {"Si": 0.03, "O": 0.5, "Hf": 0.19, "Lu": 0.1, "Sc": 0.18}, "threshold_shift_V": -1.443, "largest_force_left_eV_per_angstrom": 0.071, "dopants": {"Lu": {"effective_coordination_number": 5.1, "oxygen_bond_angstrom": 2.209, "share_of_its_oxygens_on_Si": 0.44, "share_of_its_oxygens_on_Hf": 0.6}, "Sc": {"effective_coordination_number": 4.61, "oxygen_bond_angstrom": 2.025, "share_of_its_oxygens_on_Si": 0.8, "share_of_its_oxygens_on_Hf": 0.2}}, "Si_O_Si_bridges": 41, "oxygens_on_one_Si": 14, "O_O_bonds": 0}, "structure_from_the_learned_potentials": {"cell_angstrom": [10.5, 10.5, 29.0], "elements": "Si O O Si O O Si O O O O O O O O O O O Si Si O Si O O O O Si Si O O Si O O Si Si O Si O Si Si O O O O Si Si O O O O O O O Si Si O O O Si Si Si O O Si O O O Si O O O Si O O O O Hf O O O O Hf O O O O Hf O O O O O O Hf O Hf O O Hf O O O O Hf Hf Hf Hf Hf O Hf Hf Hf Hf O Hf Hf Hf O Hf O O O O Hf O Hf O O O O O O O O O O Hf O O Hf O Hf O O O O O O O Lu Sc O O O Lu Lu Lu Lu O O Lu O O Sc", "tags": "00100110100011011001000010011011101100100111100001101101110010010111010111121121111211222212122221221222112121112122112211122111221212221122211211111111111111111111", "positions_angstrom": [[9.808, 4.388, 6.015], [6.827, 3.411, 7.809], [8.482, 5.323, 11.521], [0.954, 9.727, 6.462], [6.502, 7.398, 5.466], [4.816, 7.164, 10.027], [2.952, 4.469, 9.149], [2.878, 5.903, 8.371], [8.538, 7.404, 9.814], [0.759, 0.532, 5.477], [5.803, 4.938, 6.018], [9.678, 7.114, 7.47], [1.596, 4.744, 12.742], [4.409, 2.524, 14.864], [9.866, 4.404, 7.63], [2.928, 8.367, 8.897], [7.849, 1.418, 11.568], [4.779, 7.23, 7.303], [6.358, 0.833, 6.45], [6.372, 2.071, 11.657], [8.28, 4.0, 5.621], [10.03, 7.358, 5.907], [0.396, 3.266, 5.522], [7.738, 0.859, 7.349], [6.299, 4.774, 10.106], [0.888, 8.255, 5.781], [6.811, 3.658, 6.212], [9.438, 6.419, 10.776], [1.147, 9.564, 10.457], [4.859, 0.7, 7.166], [10.456, 4.136, 9.094], [3.681, 9.425, 11.071], [6.63, 3.503, 12.332], [3.263, 0.778, 7.601], [5.834, 3.537, 9.124], [3.24, 4.696, 10.712], [3.914, 7.117, 8.646], [10.159, 9.804, 7.484], [4.036, 1.486, 13.714], [6.037, 6.415, 6.662], [4.265, 3.652, 8.628], [9.334, 3.398, 16.35], [5.88, 2.231, 10.108], [1.527, 3.686, 9.028], [2.998, 5.275, 12.197], [0.844, 1.93, 6.327], [7.196, 6.24, 7.82], [6.655, 10.052, 5.469], [10.175, 5.834, 5.34], [10.408, 1.27, 11.674], [10.481, 5.548, 9.914], [2.39, 1.992, 6.89], [9.91, 7.373, 11.968], [2.604, 9.653, 9.863], [7.415, 8.677, 5.864], [3.557, 8.848, 16.539], [9.564, 3.09, 10.008], [3.071, 0.606, 9.204], [9.21, 0.554, 7.996], [8.287, 7.394, 8.238], [9.207, 1.641, 10.697], [6.299, 2.237, 5.606], [8.869, 8.301, 5.219], [4.312, 7.986, 11.364], [10.222, 1.77, 7.527], [6.501, 6.02, 12.734], [5.382, 1.209, 12.633], [6.894, 4.921, 11.629], [7.6, 8.695, 7.506], [9.058, 0.474, 9.582], [2.43, 9.941, 7.13], [0.044, 2.637, 15.588], [2.55, 7.796, 18.902], [1.122, 8.082, 16.208], [1.473, 3.237, 16.148], [6.311, 9.061, 23.77], [8.725, 2.745, 18.074], [2.639, 2.397, 19.373], [2.813, 9.064, 23.772], [7.984, 4.232, 18.959], [3.382, 4.886, 17.323], [9.909, 7.136, 16.718], [8.329, 9.236, 13.37], [4.557, 6.658, 21.767], [9.414, 6.388, 15.019], [3.281, 6.93, 12.145], [4.556, 2.66, 23.343], [9.809, 6.622, 23.728], [1.059, 9.383, 21.958], [2.809, 3.809, 23.781], [9.872, 10.493, 20.093], [6.307, 1.368, 23.714], [10.453, 1.027, 15.93], [2.81, 10.498, 22.238], [1.052, 1.412, 21.758], [6.311, 10.499, 22.241], [4.555, 1.408, 21.758], [1.718, 0.06, 17.81], [9.811, 0.002, 22.244], [9.811, 9.066, 23.776], [9.98, 5.395, 20.166], [4.56, 9.381, 21.952], [8.06, 1.412, 21.762], [4.561, 7.914, 23.348], [1.107, 1.004, 19.567], [7.927, 10.124, 19.476], [1.057, 2.66, 23.348], [4.583, 1.718, 19.64], [6.304, 3.809, 23.771], [0.936, 6.806, 19.676], [8.169, 6.132, 19.499], [9.043, 10.213, 15.119], [8.062, 7.915, 23.349], [5.162, 3.468, 19.027], [6.308, 5.249, 22.247], [2.808, 5.25, 22.254], [4.568, 5.321, 19.135], [3.42, 6.361, 15.119], [1.06, 7.916, 23.353], [9.807, 1.37, 23.719], [6.266, 5.759, 20.12], [2.868, 0.016, 20.17], [0.941, 5.955, 17.719], [9.809, 5.252, 22.255], [8.063, 6.66, 21.766], [2.795, 6.971, 16.888], [9.78, 7.63, 18.936], [6.243, 0.333, 20.195], [8.06, 4.134, 21.961], [8.063, 9.383, 21.956], [2.656, 5.29, 19.968], [2.81, 6.621, 23.724], [8.639, 8.757, 16.41], [2.805, 1.367, 23.709], [1.059, 4.136, 21.966], [6.313, 6.619, 23.719], [6.658, 7.716, 17.046], [0.044, 2.557, 18.828], [4.555, 4.132, 21.956], [8.058, 2.663, 23.348], [9.807, 3.811, 23.78], [3.364, 9.626, 18.377], [7.988, 0.919, 18.062], [1.055, 6.663, 21.77], [0.407, 9.78, 14.034], [10.417, 2.817, 14.012], [4.672, 0.541, 18.093], [4.968, 6.85, 17.74], [2.717, 1.967, 12.923], [3.198, 4.155, 15.164], [1.035, 2.803, 12.498], [6.276, 7.809, 14.997], [5.383, 8.287, 12.518], [7.128, 8.428, 18.855], [1.902, 10.024, 15.55], [8.287, 7.098, 13.511], [6.059, 9.845, 13.933], [10.345, 9.528, 12.075], [3.872, 10.479, 14.318], [7.952, 6.329, 17.41], [1.676, 3.941, 18.277], [7.321, 0.523, 15.062], [4.156, 4.824, 13.224], [4.891, 6.706, 13.816]]}, "structure_after_r2SCAN": {"cell_angstrom": [10.5, 10.5, 29.0], "elements": "Si O O Si O O Si O O O O O O O O O O O Si Si O Si O O O O Si Si O O Si O O Si Si O Si O Si Si O O O O Si Si O O O O O O O Si Si O O O Si Si Si O O Si O O O Si O O O Si O O O O Hf O O O O Hf O O O O Hf O O O O O O Hf O Hf O O Hf O O O O Hf Hf Hf Hf Hf O Hf Hf Hf Hf O Hf Hf Hf O Hf O O O O Hf O Hf O O O O O O O O O O Hf O O Hf O Hf O O O O O O O Lu Sc O O O Lu Lu Lu Lu O O Lu O O Sc", "tags": "00100110100011011001000010011011101100100111100001101101110010010111010111121121111211222212122221221222112121112122112211122111221212221122211211111111111111111111", "positions_angstrom": [[9.808, 4.388, 6.015], [6.827, 3.411, 7.809], [8.572, 5.237, 11.414], [0.954, 9.727, 6.462], [6.502, 7.398, 5.466], [4.833, 7.188, 10.02], [2.974, 4.484, 9.168], [2.878, 5.903, 8.371], [8.548, 7.392, 9.813], [0.759, 0.532, 5.477], [5.803, 4.938, 6.018], [9.678, 7.114, 7.47], [1.699, 4.716, 12.73], [4.702, 2.49, 14.85], [9.866, 4.404, 7.63], [2.946, 8.376, 8.881], [7.977, 1.457, 11.576], [4.779, 7.23, 7.303], [6.358, 0.833, 6.45], [6.488, 2.07, 11.647], [8.28, 4.0, 5.621], [10.03, 7.358, 5.907], [0.396, 3.266, 5.522], [7.738, 0.859, 7.349], [6.306, 4.778, 10.113], [0.888, 8.255, 5.781], [6.811, 3.658, 6.212], [9.482, 6.416, 10.755], [1.165, 9.547, 10.424], [4.859, 0.7, 7.166], [10.498, 4.16, 9.086], [3.697, 9.419, 11.082], [6.7, 3.507, 12.325], [3.263, 0.778, 7.601], [5.842, 3.536, 9.134], [3.316, 4.728, 10.715], [3.914, 7.117, 8.646], [10.159, 9.804, 7.484], [4.251, 1.455, 13.728], [6.037, 6.415, 6.662], [4.265, 3.652, 8.628], [9.649, 3.386, 16.398], [5.946, 2.225, 10.11], [1.561, 3.691, 9.029], [3.101, 5.273, 12.223], [0.844, 1.93, 6.327], [7.196, 6.24, 7.82], [6.655, 10.052, 5.469], [10.175, 5.834, 5.34], [10.538, 1.275, 11.647], [10.548, 5.591, 9.868], [2.39, 1.992, 6.89], [9.966, 7.352, 11.956], [2.631, 9.644, 9.862], [7.415, 8.677, 5.864], [3.886, 8.833, 16.568], [9.626, 3.093, 9.978], [3.09, 0.601, 9.204], [9.21, 0.554, 7.996], [8.287, 7.394, 8.238], [9.322, 1.651, 10.688], [6.299, 2.237, 5.606], [8.869, 8.301, 5.219], [4.375, 8.004, 11.38], [10.222, 1.77, 7.527], [6.682, 6.036, 12.722], [5.556, 1.157, 12.628], [6.984, 4.915, 11.608], [7.6, 8.695, 7.506], [9.094, 0.486, 9.582], [2.43, 9.941, 7.13], [0.355, 2.601, 15.654], [2.91, 7.8, 18.928], [1.443, 8.059, 16.217], [1.784, 3.218, 16.18], [6.69, 9.085, 23.811], [9.078, 2.701, 18.119], [3.008, 2.405, 19.422], [3.192, 9.088, 23.813], [8.373, 4.201, 19.008], [3.724, 4.86, 17.379], [10.242, 7.105, 16.742], [8.543, 9.239, 13.414], [4.937, 6.682, 21.808], [9.736, 6.38, 15.034], [3.384, 6.933, 12.192], [4.935, 2.684, 23.385], [10.189, 6.646, 23.77], [1.439, 9.407, 21.999], [3.189, 3.833, 23.822], [10.253, 10.497, 20.138], [6.686, 1.391, 23.755], [10.753, 0.995, 16.03], [3.189, 10.522, 22.279], [1.431, 1.436, 21.8], [6.691, 10.522, 22.282], [4.935, 1.432, 21.799], [2.077, 0.052, 17.849], [10.19, 0.026, 22.285], [10.19, 9.09, 23.817], [10.374, 5.407, 20.198], [4.94, 9.405, 21.994], [8.439, 1.435, 21.803], [4.941, 7.938, 23.389], [1.479, 1.003, 19.612], [8.303, 10.099, 19.528], [1.436, 2.684, 23.39], [4.955, 1.712, 19.686], [6.684, 3.833, 23.812], [1.285, 6.842, 19.728], [8.537, 6.094, 19.54], [9.302, 10.232, 15.177], [8.442, 7.938, 23.39], [5.542, 3.467, 19.095], [6.687, 5.273, 22.288], [3.188, 5.274, 22.295], [4.93, 5.314, 19.193], [3.715, 6.33, 15.172], [1.44, 7.94, 23.394], [10.187, 1.394, 23.76], [6.641, 5.765, 20.15], [3.249, 0.013, 20.2], [1.283, 5.967, 17.756], [10.189, 5.276, 22.296], [8.442, 6.684, 21.807], [3.119, 6.96, 16.942], [10.122, 7.643, 18.963], [6.631, 0.351, 20.226], [8.44, 4.158, 22.002], [8.443, 9.407, 21.997], [3.01, 5.306, 20.007], [3.189, 6.645, 23.766], [8.952, 8.72, 16.398], [3.185, 1.391, 23.75], [1.438, 4.16, 22.007], [6.692, 6.643, 23.76], [6.992, 7.689, 17.072], [0.404, 2.536, 18.848], [4.934, 4.156, 21.997], [8.437, 2.687, 23.389], [10.186, 3.835, 23.822], [3.736, 9.632, 18.402], [8.379, 0.852, 18.081], [1.435, 6.687, 21.812], [0.63, 9.81, 14.061], [10.666, 2.702, 14.076], [5.035, 0.551, 18.124], [5.32, 6.817, 17.774], [2.934, 1.962, 12.954], [3.528, 4.12, 15.26], [1.224, 2.758, 12.527], [6.565, 7.768, 14.977], [5.481, 8.319, 12.504], [7.446, 8.454, 18.836], [2.163, 10.001, 15.608], [8.467, 7.089, 13.63], [6.306, 9.823, 13.97], [10.46, 9.522, 12.136], [4.086, 10.461, 14.353], [8.292, 6.318, 17.453], [2.013, 3.954, 18.374], [7.561, 0.508, 15.099], [4.288, 4.826, 13.217], [5.081, 6.713, 13.799]]}, "run_times": ["melt and quench of 2 cells with the learned potential PET-MAD, 64 runs (164 atoms): 2,024 to 5,140 s each on 4 vCPUs (AMD EPYC, Intel Xeon).", "r²SCAN relaxation, 128 runs (164 atoms): 130 to 1,020 s each on 16 vCPUs (AMD EPYC, Intel Xeon).", "HSE06 single point, 4 runs (164 atoms): 425 to 596 s each on 16 vCPUs (AMD EPYC)."]}